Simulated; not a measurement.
{"formula": "AsO2", "space_group": "P2_1/m", "property": "relaxed structure and formation energy", "method": {"name": "r²SCAN+rVV10", "program": "dft", "known_error": "On layered crystals in our tests, it missed measured formation enthalpies by 0.08 eV per atom and volumes by 1.9% on average. Its competing phases and elements may have used one too. Put on one zero, their energies agreed within 0.13 meV per atom in nine of ten, but about one magnetic run in fifty ended in another state."}, "notes": ["A learned potential took the relaxation's first steps, and DFT finished it. No distortion of lower symmetry was looked for, except any that an order of spins or orbitals brings, so the crystal may be unstable against one.", "The hull is built from a list of measured and predicted phases of these elements, in the same method. Most of those were relaxed by a learned potential and then loosely by DFT, which in a few left the potential's cell as it was.", "A label such as As1 counts that element's sites, in the structure's order.", "The formation energy is relative to grey As and O₂ molecules.", "The gap in r²SCAN+rVV10 is typically 20 to 30% too narrow, by our tests."], "values": {"formation_energy_eV_per_atom": -1.25, "energy_above_hull_meV_per_atom": 33, "cohesive_energy_eV_per_atom": 4.17, "band_gap_eV": 4.02, "gap_is_direct": false, "least_direct_gap_eV": 4.18, "density_g_per_cm3": 4.29, "volume_Å3_per_atom": 13.79, "magnetic_order": "none", "dimensions_of_bonding": 2, "is_polar": false, "nearest_neighbours_Å": {"As–O": 1.66}, "neighbours": {"As1": "4 O (1 at 1.80, 1 at 1.83 and 2 at 2.04 Å)", "As2": "4 O (2 at 1.66 and 2 at 1.73 Å) [AsO₄ tetrahedron, angles 97 to 116°]", "O1": "2 As at 1.73 and 1.83 Å (123° apart)", "O2": "2 As at 1.73 and 1.80 Å (129° apart)", "O3": "2 As at 1.66 and 2.04 Å (144° apart)"}, "lowest_mixture_of_other_formulas": [{"formula": "As2O5", "space_group": "P2_12_12_1", "share_of_atoms": 0.583, "formation_energy_eV_per_atom": -1.263, "structure_is_from": "the Materials Project"}, {"formula": "As2O3", "space_group": "P2_1/c", "share_of_atoms": 0.417, "formation_energy_eV_per_atom": -1.299, "structure_is_from": "the Materials Project"}], "energy_above_that_mixture_meV_per_atom": 28}, "measured": ["Measured on As2O4 (phase not stated): formation enthalpy -734.8 kJ/mol (298 K).", "Measured on As2O4 (phase not stated): formation enthalpy -734.8 kJ/mol, or -1.269 eV/atom (298 K).", "Measured on AsO2 (Pnma): volume 13.63 Å³/atom (diffraction)."], "structure": {"cell": {"a": 4.611, "b": 6.761, "c": 5.31, "beta": 91.56}, "sites": [["As", "2e", 0.208, 0.25, 0.21], ["As", "2e", 0.7121, 0.25, 0.6156], ["O", "2e", 0.3454, 0.25, 0.5373], ["O", "2e", 0.8387, 0.25, 0.3121], ["O", "4f", 0.2058, 0.5519, 0.2124]], "relaxed_in": "r²SCAN+rVV10", "before_relaxation": {"source": "a calculated one from the Alexandria database", "space_group": "P2_1/m", "cell": {"a": 4.781, "b": 6.891, "c": 5.912, "beta": 94.25}, "sites": [["As", "2e", 0.1947, 0.25, 0.2437], ["As", "2e", 0.7188, 0.25, 0.6138], ["O", "2e", 0.3534, 0.25, 0.5397], ["O", "2e", 0.8362, 0.25, 0.337], ["O", "4f", 0.1991, 0.5502, 0.2275]]}}, "notes_on_the_results": {"notes": ["Through its 4 O, each As shares corners with 4 As (As–O–As 123 to 144°).", "The strongest bonds, judged by their lengths, form layers, and the shortest contact between those is O–O at 2.99 Å.", "The crystal lies 33 meV per atom above another structure of this formula, a measured one (COD 9007637) in space group Pnma. That structure has a formation energy of −1.284 eV per atom and 13.4 Å³ per atom, and is listed with 24 atoms in its primitive cell. On its own mesh of k-points, that structure's gap is 4.5 eV in r²SCAN+rVV10.", "No moments survive from a start with parallel spins.", "The band gap is indirect, from a point near k = (0.03, 0.47, −0.5) to a point near k = (0.31, 0.5, −0.05). The least direct gap lies at a point near k = (0.03, 0.47, −0.5). Here k is in the reciprocal axes of the conventional cell."]}, "run_times": {"relaxation_and_ground_state": ["The learned potential PET-MAD, first guess at the structure, which DFT may not use (12 atoms): 21 s on 4 vCPUs (AMD EPYC).", "r²SCAN+rVV10 single point (12 atoms, 60 k-points, spin-polarised): 13 s on 4 vCPUs (AMD EPYC).", "r²SCAN+rVV10 relaxation, 2 runs (12 atoms): 10 s (224 k-points, 2 steps) and 14 s (60 k-points, 12 steps) on 16 vCPUs (AMD EPYC).", "r²SCAN+rVV10 single point with band energies (12 atoms, 60 k-points, bands at 130 k-points): 7 s on 16 vCPUs (AMD EPYC).", "r²SCAN+rVV10 single point with band energies, 2 runs (12 atoms, 60 k-points): 9 s (bands at 17 k-points) and 9 s (bands at 8 k-points) on 4 vCPUs (AMD EPYC).", "Together these used 12 vCPU-minutes."]}}